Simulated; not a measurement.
{"formula": "ZrCo4Pt", "space_group": "F-43m", "property": "relaxed structure and formation energy", "method": {"name": "r²SCAN", "program": "dft", "known_error": "On magnetic metals in our tests, it missed measured formation enthalpies by 0.08 eV per atom and volumes by 2% on average. Its competing phases and elements may have used any of our builds. Put on one zero, their energies agreed within 0.13 meV per atom in nine of ten, but about one magnetic run in fifty ended in another state."}, "notes": ["A learned potential took the relaxation's first steps, and DFT finished it. No distortion of lower symmetry was looked for, except any that an order of spins or orbitals brings, so the crystal may be unstable against one.", "The values with spin–orbit coupling rest on a further run, with no atom moved and the spins started along c. All the others leave it out.", "The hull is built from a list of measured and predicted phases of these elements, in the same method. Most of those were relaxed by a learned potential and then loosely by DFT, which in a few left the potential's cell as it was.", "In our tests the cohesive energies of 22 transition metals missed by 0.4 eV per atom on average, and a compound carries its elements' errors in proportion.", "The states at the Fermi level are averaged over about 0.1 eV.", "The formation energy is relative to ω-Zr (lower in r²SCAN than its usual form), ferromagnetic fcc Co (lower in r²SCAN than its usual form) and fcc Pt.", "Our list of phases has no other structure of this formula, so none was compared.", "r²SCAN puts the magnetic metals Cr, Fe and Co too low in energy beside many of their compounds, so one that has been made can seem unstable, most of all where that element is among its competing phases. In our tests, the formation energies of CoSb, Co₂P, Zr₂Co, HfCo₂, FeGe, FeSi and Cr₃Si lay about 0.1 to 0.2 eV per atom above measured ones, but those of Pt's alloys with Cr or Fe (CrPt₃, FePt, FePt₃ and Fe₃Pt) lay about as far below.", "r²SCAN can give a metal moments that are too large, or that the real one lacks, and can choose the wrong order."], "structure": {"cell": {"a": 6.797}, "sites": [["Zr", "4a", 0, 0, 0], ["Co", "16e", 0.6246, 0.6246, 0.6246], ["Pt", "4c", 0.25, 0.25, 0.25]], "relaxed_in": "r²SCAN", "before_relaxation": {"source": "a calculated one from the Alexandria database", "space_group": "F-43m", "cell": {"a": 6.823}, "sites": [["Zr", "4a", 0, 0, 0], ["Co", "16e", 0.6237, 0.6237, 0.6237], ["Pt", "4c", 0.25, 0.25, 0.25]]}}, "values": {"formation_energy_eV_per_atom": -0.322, "energy_above_hull_meV_per_atom": 80, "cohesive_energy_eV_per_atom": 5.37, "band_gap_eV": 0.0, "states_at_fermi_level_per_eV_per_atom": 1.17, "unenhanced_sommerfeld_coefficient_mJ_per_K2_per_mol_of_atoms": 2.77, "density_g_per_cm3": 11.04, "volume_Å3_per_atom": 13.08, "magnetic_order": "ferromagnetic", "kind_of_order_is_decided_in_this_method": true, "net_moment_μB_per_formula_unit": 6.73, "formation_energy_with_spin_orbit_eV_per_atom": -0.319, "band_gap_with_spin_orbit_eV": 0.0, "states_at_fermi_level_with_spin_orbit_per_eV_per_atom": 1.12, "dimensions_of_bonding": 3, "is_polar": false, "nearest_neighbours_Å": {"Co–Co": 2.39, "Co–Pt": 2.82, "Zr–Co": 2.82}, "neighbours": {"Zr": "12 Co at 2.82 Å and 4 Pt at 2.94 Å", "Co": "6 Co (3 at 2.39 and 3 at 2.41 Å), 3 Pt at 2.82 Å and 3 Zr at 2.82 Å [icosahedron]", "Pt": "12 Co at 2.82 Å and 4 Zr at 2.94 Å"}, "lowest_mixture_of_other_formulas": [{"formula": "Co", "share_of_atoms": 0.667}, {"formula": "ZrPt", "space_group": "Cmcm", "share_of_atoms": 0.333, "formation_energy_eV_per_atom": -1.207, "structure_is_from": "the Materials Project"}], "energy_above_that_mixture_meV_per_atom": 80}, "run_times": {"relaxation_and_ground_state": ["The learned potential PET-OMat, first guess at the structure, which DFT may not use (6 atoms): 10 s on 4 vCPUs (AMD EPYC).", "r²SCAN single point, 2 runs (6 atoms, spin-polarised): 10 s (5×5×5 k-mesh) and 18 s (8×8×8 k-mesh, light settings) on 4 vCPUs (AMD EPYC).", "r²SCAN relaxation (6 atoms, 8×8×8 k-mesh, spin-polarised, 5 steps): 15 s on 4 vCPUs (AMD EPYC).", "r²SCAN relaxation, 3 runs (spin-polarised): from 21 s to 27 s (both of those: 12 atoms, 256 k-points, 7 steps) on 16 vCPUs (AMD EPYC), summing to 71 s.", "r²SCAN single point, 9 runs: from 6 s (6 atoms, 8×8×8 k-mesh, light settings) to 45 s (12 atoms, 256 k-points, spin-polarised, light settings) on 4 vCPUs (AMD EPYC), summing to 3.6 min.", "r²SCAN single point, 2 runs (12 atoms, 500 k-points, spin-polarised): 14 to 20 s each on 16 vCPUs (AMD EPYC).", "r²SCAN single point with band energies (6 atoms, 10×10×10 k-mesh, bands at 108 k-points, spin-polarised): 29 s on 4 vCPUs (AMD EPYC).", "r²SCAN single point with density of states (6 atoms, 6×6×6 k-mesh, 12×12×12 k-mesh for the density of states, spin-polarised): 19 s on 4 vCPUs (AMD EPYC).", "r²SCAN+SOC single point with density of states (6 atoms, 6×6×6 k-mesh, 12×12×12 k-mesh for the density of states): 21 s on 16 vCPUs (AMD EPYC).", "Together these used 55 vCPU-minutes."]}}